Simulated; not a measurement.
{"formula": "Cu5(NH3)4(CN)6", "space_group": "P2_1/c", "property": "magnetic ground state among collinear orders", "method": {"name": "r²SCAN+rVV10", "program": "dft", "known_error": "On insulators without a U in our tests, it told rightly whether a magnet has a net moment or is an antiferromagnet in 124 of 135, missed measured ordered moments by 0.4 μB on average, and gave an order to 9 of 22 that really have none. Its competing phases and elements may have used any of our builds. Put on one zero, their energies agreed within 0.13 meV per atom in nine of ten, but about one magnetic run in fifty ended in another state."}, "notes": ["The moments are spins alone, and a site's is that within a sphere whose radius is about 0.4 of its atom's shortest bond.", "A label such as Cu1 counts that element's sites, in the structure's order.", "Without a U, the gap in r²SCAN+rVV10 of a compound with moments on an open d shell can be several times too narrow."], "caution": "Some of these results are doubtful; see the notes after them.", "structure": {"cell": {"a": 7.135, "b": 8.821, "c": 12.654, "beta": 120.45}, "sites": [["Cu", "2a", 0, 0, 0], ["Cu", "4e", 0.3266, 0.1035, 0.5403], ["Cu", "4e", 0.3602, 0.0996, 0.8019], ["C", "4e", 0.0974, 0.015, 0.6825], ["C", "4e", 0.3981, 0.1968, 0.0828], ["C", "4e", 0.4598, 0.204, 0.354], ["N", "4e", 0.0631, 0.0394, 0.3948], ["N", "4e", 0.0875, 0.6566, 0.4177], ["N", "4e", 0.1243, 0.6231, 0.6562], ["N", "4e", 0.4513, 0.07, 0.1071], ["N", "4e", 0.4718, 0.582, 0.1122], ["H", "4e", 0.0051, 0.6501, 0.6748], ["H", "4e", 0.0338, 0.1763, 0.17], ["H", "4e", 0.1271, 0.7598, 0.4595], ["H", "4e", 0.2207, 0.6201, 0.415], ["H", "4e", 0.1945, 0.7227, 0.6544], ["H", "4e", 0.2399, 0.5633, 0.7295]], "relaxed_in": "r²SCAN+rVV10", "starting_structure": "a measured one from the Crystallography Open Database"}, "values": {"magnetic_order": "antiferromagnetic", "kind_of_order_is_decided_in_this_method": true, "net_moment_μB_per_formula_unit": 0.0, "site_moments_μB": {"Cu1": [0.65, -0.65], "N2": [0.03, -0.03], "N3": [0.03, -0.03]}, "list_of_orders": [{"order": "spins opposed in all of the Cu1–Cu1 pairs at 7.14 Å and all at 7.71 Å", "energy_meV_per_magnetic_atom": -0.6}, {"order": "the ground state's order (spins opposed in none of the Cu1–Cu1 pairs at 7.14 Å and all at 7.71 Å)", "energy_meV_per_magnetic_atom": -0.6}, {"order": "spins opposed in none of the Cu1–Cu1 pairs at 7.14 Å and half at 7.71 Å", "energy_meV_per_magnetic_atom": -0.3}, {"order": "spins opposed in all of the Cu1–Cu1 pairs at 7.14 Å and half at 7.71 Å", "energy_meV_per_magnetic_atom": -0.3}, {"order": "parallel spins", "energy_meV_per_magnetic_atom": 0}]}, "ground_state": {"method": "r²SCAN+rVV10", "program": "dft", "energy_above_hull_meV_per_atom": 170}, "notes_on_the_results": {"notes": ["By their coarse meshes of k-points, the list's energies can be several meV off.", "Its volume ends 9% smaller and its cell's a ends 7% shorter than in the measured structure from which it began. The calculation leaves out thermal and zero-point expansion.", "Spins are parallel out to 7.14 Å, and opposed in all of the Cu1–Cu1 pairs at 7.71 Å and in all at 8.04 Å. The spins form alternating (001) layers, 5.5 Å apart. With its spins parallel, the net moment is 1.00 μB per formula unit, which counts the spin outside the spheres too. The spins lie 7.1 Å or more apart and hardly couple, so they would be paramagnetic at all but the lowest temperatures.", "This is the lowest state found from 12 collinear starts. The list's distances and energies, per magnetic atom, are from rougher runs with fewer k-points, on the structure relaxed from parallel spins. With the full k-points, and relaxed only where that promised a gain, this state lies 0.6 meV per magnetic atom below parallel spins. Relaxing this order promised next to no gain, so its structure is the one to which the parallel start relaxed. The list leaves out further states, from 0.0 up. The atoms that count as magnetic here are 1/5 of the Cu."]}}